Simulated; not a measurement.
{"formula": "CuInSiS4", "space_group": "I-4", "property": "refractive index and optical absorption", "method": {"name": "r²SCAN by independent particles, moved to HSE06's gap, without excitons, local fields, phonons or spin–orbit coupling", "program": "dft", "known_error": "In our tests on 54 crystals with direct gaps over 1.2 eV, it missed the refractive index measured below the gap by 3% on average, while Abbe numbers were about a quarter too high, and absorption near the edge was often only half the measured."}, "notes": ["The onsets share the error of HSE06's gap. In our tests on 80 compounds of Cu or Ag, HSE06 missed the measured gap by 0.35 eV on average, and was usually too narrow.", "The remaining notes are on the crystal's structure and ground state.", "r²SCAN puts Cu's and Ag's filled d levels too high, so such a compound's gap is typically 0.6 to 1.1 eV too narrow, and can close."], "values": {"refractive_index_at_long_wavelengths": 2.41, "electronic_permittivity": 5.82, "refractive_index_at_589_nm": 2.57, "refractive_index_at_589_nm_by_polarisation": {"across c": 2.59, "along c": 2.52}, "birefringence_at_long_wavelengths": 0.055, "birefringence_at_589_nm": 0.069, "abbe_number": 10, "onset_of_direct_absorption_at_1_per_μm_eV": 2.83, "onset_above_band_gap_eV": 0.11, "onset_of_direct_absorption_at_10_per_μm_eV": 3.3, "direct_absorption_at_589_nm_per_μm": 0, "efficiency_of_an_ideal_solar_cell_0.5_μm_thick_by_direct_absorption_percent": 6.2}, "structure": {"cell": {"a": 5.597, "c": 9.74}, "sites": [["Cu", "2a", 0, 0, 0], ["In", "2b", 0, 0, 0.5], ["Si", "2c", 0, 0.5, 0.25], ["S", "8g", 0.2167, 0.2547, 0.1375]], "relaxed_in": "r²SCAN", "starting_structure": "a calculated one, made by putting other elements into a structure from the Materials Project or the Crystallography Open Database and relaxing it with the learned potential PET-OMat"}, "ground_state": {"method": "r²SCAN", "program": "dft", "energy_above_hull_meV_per_atom": 0, "magnetic_order": "none"}, "notes_on_the_results": {"notes": ["Every transition is moved up by 0.91 eV, which makes the least direct gap 2.80 eV, as in HSE06. The band gap in HSE06 is 2.72 eV, and without phonons nothing is absorbed between the two.", "The transition across r²SCAN's least direct gap, at Γ, is allowed: its Kane energy 2|p|²/m is 3.03 eV, as a mean over polarisations (4.5 across c and 0.00 along c). That is summed over the 2 transitions within about 0.03 eV of the lowest.", "Some polarisation reaches 1 per μm at 2.82 eV, and at 3.03 eV all of them do, a spread of 0.22 eV. By axis, it is first reached at 2.82 eV across c and 3.03 eV along c.", "Up to 10 eV, the mean ε₂, smoothed, has peaks of 6.6 at 3.8 eV, 8.5 at 6.4 eV and 7.7 at 7.4 eV.", "Sunlight (AM1.5G) offers 3.8 mA/cm² above the band gap of 2.72 eV, of which a film 500 nm thick on a mirror, with no reflection at its front, absorbs 2.8 by direct transitions. With only the radiative loss of a perfect absorber with that gap, a film's efficiency would be 6.2%."]}, "run_times": {"this_property": ["HSE06 single point with band energies (7 atoms, 4×4×4 k-mesh, bands at 1 k-point): 17 s on 16 vCPUs (AMD EPYC).", "r²SCAN single point with independent-particle optics, 2 runs (7 atoms, 5×5×5 k-mesh): 9 s (1 k-point for the optics, 13 empty bands) and 73 s (30 empty bands) on 4 vCPUs (AMD EPYC).", "Together these used 10 vCPU-minutes."]}}